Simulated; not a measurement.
{"material": "amorphous SiO₂/largely crystalline HfO₂ with an oxide layer of 75% Al and 25% B", "family": "dipole layers between amorphous silica and largely crystalline hafnia", "design": {"dopant": "Al", "codopant": "B", "share": 25}, "added_cations_1e14_per_cm2": {"Al": 5.44, "B": 1.81}, "method": "Learned potentials made this structure. NEP89 quenched the two films, and PET-MAD relaxed them, and then, with every mass set to 25 u, melted the middle of the stack at 5000 K, held it at 3200 K for 4.5 ps, cooled it to 1400 K in 9 ps and then to 100 K, and relaxed it. r²SCAN at 500 eV (PAW, Γ point, dipole correction) then relaxed it for up to 12 steps, towards 0.12 eV/Å. Atoms tagged 0 stayed where the potentials put them, and those tagged 2 moved as one body. The undoped stacks' and crystalline oxides' values were calculated beforehand in the DFT code, with the same PAW files. A threshold shift is the vacuum step of a blank, which is the same stack with a layer of HfO₂, less this stack's.", "check_against_measurements": "This method missed its check: for six elements, differences between mean shifts were 0.32 V off, where 0.25 was allowed and predicting no change gives 0.44. That supports a large change's direction, and not its size. The other quantities are unchecked. Measured with Al alone, in other stacks: +40 mV for each 10¹⁴/cm² (Suarez-Segovia et al., IEEE Electron Device Letters), and +0.12 V for 0.56 nm of its oxide (Zheng et al., IEEE Transactions on Electron Devices, 2022). No measured shift was compared for B.", "limits": "There is no silicon channel, gate metal or fixed charge, and the layer was put at the interface by hand. The potentials have no explicit long-range electrostatics. PET-MAD's energies favour large dipoles more than r²SCAN's do, so it probably exaggerates differences between layers. The slab's free faces can set its gap. The melt's height is fixed by an assumed volume for each oxide, which the added thickness mostly repeats.", "note": "This is one small glass. Its step scatters from glass to glass by 0.6 to 1.2 V, depending on the layer, so only the mean of many is a prediction. A state's shares are as the DFT code divides it among the atoms, and another division would give other shares.", "zero_of_the_shifts": "The blank only adds HfO₂ to HfO₂, which should shift nothing, yet its vacuum step lies 0.26 ± 0.05 V from that of the stack with no layer, for an unknown cause. So the zero of these shifts is unsure by about that much, and those from the blank were mostly more negative than the measured ones.", "threshold_shift_of_all_cells_V": {"mean": 0.13, "standard_error": 0.077, "cells": 128, "mean_from_the_stack_with_no_layer": 0.394}, "r2SCAN": {"vacuum_step_hafnia_less_silica_eV": -1.809, "slab_gap_eV": 3.728, "highest_filled_state_shares": {"O": 0.95, "Si": 0.03, "Hf": 0.0, "Al": 0.02, "B": 0.0}, "lowest_empty_state_shares": {"O": 0.39, "Si": 0.0, "Hf": 0.6, "Al": 0.01, "B": 0.01}, "threshold_shift_V": 0.394, "largest_force_left_eV_per_angstrom": 0.099, "dopants": {"Al": {"effective_coordination_number": 3.89, "oxygen_bond_angstrom": 1.764, "share_of_its_oxygens_on_Si": 0.45, "share_of_its_oxygens_on_Hf": 0.5}, "B": {"effective_coordination_number": 2.97, "oxygen_bond_angstrom": 1.369, "share_of_its_oxygens_on_Si": 0.17, "share_of_its_oxygens_on_Hf": 0.83}}, "Si_O_Si_bridges": 41, "oxygens_on_one_Si": 13, "O_O_bonds": 0}, "structure_from_the_learned_potentials": {"cell_angstrom": [10.5, 10.5, 28.0], "elements": "O O O O O Si Si O Si Si Si O Si Si O O O Si O Si Si O O Si Si Si O O O O O Si O O O O O O O O Si O O O Si O O O O O O O O Si O O O Si Si O Si Si Si O Si O Si O O O O O Hf O O O Hf O Hf O O O O O O O Hf O O O Hf Hf O O O O Hf O O O O O O Hf Hf O Hf O Hf O O Hf O O Hf Hf O O Hf O Hf O Hf O Hf O Hf O O Hf O Hf O O Hf O O O O O O O Hf Hf Al B O O O O O O O O Al Al O O Al O Al B Al O", "tags": "10101100000011110010110100110001001100111010000101011100101101001011011021122222121211221221222121211111111222211122211221121112221212122121121111111111111111111111", "positions_angstrom": [[6.379, 9.292, 12.586], [6.463, 9.793, 5.034], [3.573, 0.455, 17.067], [7.145, 3.904, 5.415], [0.269, 2.442, 14.55], [9.235, 0.831, 8.736], [5.062, 9.721, 5.872], [4.737, 3.018, 5.958], [2.286, 0.317, 5.952], [1.471, 7.931, 7.221], [6.609, 5.971, 8.308], [3.157, 4.156, 7.688], [2.425, 5.738, 11.454], [8.586, 6.028, 10.51], [1.099, 8.173, 8.791], [3.655, 4.966, 12.079], [5.326, 6.929, 7.933], [5.747, 4.28, 6.15], [2.634, 7.339, 11.619], [3.699, 2.698, 7.148], [10.438, 8.593, 9.84], [2.614, 3.574, 14.453], [3.79, 0.089, 5.316], [1.82, 2.23, 14.149], [8.681, 3.822, 5.983], [6.807, 9.943, 8.302], [9.605, 9.925, 9.439], [4.604, 0.636, 13.164], [4.597, 8.189, 5.763], [6.177, 4.528, 7.701], [0.676, 4.201, 8.327], [3.925, 2.094, 9.915], [8.748, 3.639, 7.603], [8.982, 10.395, 5.095], [1.027, 5.294, 12.15], [7.066, 6.094, 9.88], [1.889, 9.407, 6.664], [8.011, 6.479, 7.587], [9.731, 2.164, 9.51], [7.615, 0.846, 8.57], [2.158, 4.191, 8.961], [4.516, 2.015, 8.367], [4.927, 2.909, 10.821], [9.978, 0.842, 7.311], [9.97, 1.032, 5.696], [5.452, 10.163, 7.412], [8.366, 7.775, 5.272], [2.462, 2.827, 9.791], [2.732, 6.909, 6.969], [0.601, 8.99, 11.229], [0.962, 0.732, 5.088], [0.8, 7.737, 13.496], [3.651, 0.65, 10.693], [1.658, 8.422, 12.31], [9.45, 2.54, 5.336], [2.49, 1.681, 6.826], [8.852, 5.972, 12.244], [7.912, 9.303, 5.613], [6.523, 10.215, 11.334], [6.49, 9.493, 9.871], [9.066, 6.73, 6.327], [7.811, 4.927, 13.134], [4.341, 6.862, 6.623], [4.889, 5.607, 5.718], [3.248, 0.55, 12.301], [9.337, 5.275, 5.645], [9.75, 3.659, 8.869], [2.18, 1.74, 12.635], [0.046, 7.358, 6.657], [2.366, 5.499, 9.846], [9.283, 4.693, 9.998], [7.828, 9.237, 7.247], [9.585, 9.36, 21.426], [8.825, 2.587, 17.112], [5.669, 2.698, 16.411], [0.198, 0.61, 21.146], [6.917, 7.61, 22.517], [5.766, 2.36, 22.956], [4.326, 2.358, 21.436], [2.957, 9.352, 22.898], [9.532, 9.704, 19.246], [0.513, 5.86, 22.962], [1.612, 2.333, 18.869], [5.766, 5.863, 22.956], [6.911, 1.221, 11.535], [9.574, 2.598, 19.389], [6.918, 4.111, 22.522], [2.956, 5.855, 22.91], [4.362, 9.222, 19.397], [0.199, 4.108, 21.149], [9.583, 2.36, 21.428], [0.021, 9.273, 17.61], [2.92, 0.608, 20.951], [5.446, 4.108, 21.14], [2.957, 2.351, 22.915], [10.196, 7.374, 16.968], [9.584, 5.86, 21.425], [4.253, 1.828, 19.151], [0.514, 2.358, 22.966], [2.44, 0.995, 15.04], [5.189, 5.363, 17.063], [4.349, 5.963, 19.251], [7.174, 5.965, 14.25], [5.461, 1.277, 17.67], [9.643, 3.61, 15.644], [7.41, 8.019, 17.145], [8.503, 6.822, 15.713], [5.447, 7.606, 21.13], [4.329, 5.856, 21.435], [2.923, 7.596, 20.95], [8.205, 2.364, 22.894], [6.274, 8.31, 18.783], [4.568, 8.468, 14.651], [6.931, 2.33, 18.803], [1.666, 7.606, 22.535], [1.664, 4.105, 22.542], [8.174, 4.11, 20.937], [7.931, 4.94, 16.657], [4.225, 7.003, 15.785], [8.173, 0.614, 20.937], [6.914, 0.611, 22.519], [0.521, 4.475, 17.014], [2.572, 0.671, 18.908], [8.205, 9.361, 22.886], [0.822, 4.111, 19.075], [1.718, 9.124, 18.814], [8.489, 1.01, 18.616], [2.921, 4.098, 20.958], [0.515, 9.358, 22.963], [4.33, 9.356, 21.428], [1.268, 0.286, 16.993], [1.666, 0.606, 22.537], [8.455, 8.54, 14.872], [0.202, 7.611, 21.141], [8.045, 4.138, 18.637], [5.766, 9.36, 22.949], [8.206, 5.864, 22.889], [2.426, 7.103, 16.673], [8.176, 7.608, 20.934], [1.65, 5.989, 18.81], [9.587, 5.297, 19.223], [5.444, 0.61, 21.134], [6.184, 4.261, 15.422], [3.053, 7.6, 18.789], [6.138, 2.782, 12.022], [2.419, 0.568, 16.289], [6.659, 5.743, 18.922], [8.982, 10.42, 16.884], [8.122, 3.716, 14.239], [4.57, 5.382, 14.717], [9.382, 7.37, 10.094], [6.73, 10.24, 18.401], [2.569, 9.66, 12.735], [7.184, 4.19, 11.879], [5.445, 9.866, 14.063], [0.985, 6.177, 17.131], [6.274, 10.433, 15.56], [5.485, 3.307, 13.639], [3.944, 4.204, 13.554], [4.792, 7.868, 17.54], [7.667, 9.543, 16.064], [5.399, 5.616, 18.393], [0.034, 6.213, 13.19], [9.946, 5.641, 14.763]]}, "structure_after_r2SCAN": {"cell_angstrom": [10.5, 10.5, 28.0], "elements": "O O O O O Si Si O Si Si Si O Si Si O O O Si O Si Si O O Si Si Si O O O O O Si O O O O O O O O Si O O O Si O O O O O O O O Si O O O Si Si O Si Si Si O Si O Si O O O O O Hf O O O Hf O Hf O O O O O O O Hf O O O Hf Hf O O O O Hf O O O O O O Hf Hf O Hf O Hf O O Hf O O Hf Hf O O Hf O Hf O Hf O Hf O Hf O O Hf O Hf O O Hf O O O O O O O Hf Hf Al B O O O O O O O O Al Al O O Al O Al B Al O", "tags": "10101100000011110010110100110001001100111010000101011100101101001011011021122222121211221221222121211111111222211122211221121112221212122121121111111111111111111111", "positions_angstrom": [[6.584, 9.242, 12.577], [6.463, 9.793, 5.034], [3.688, 0.296, 16.897], [7.145, 3.904, 5.415], [0.355, 2.365, 14.398], [9.22, 0.842, 8.727], [5.062, 9.721, 5.872], [4.737, 3.018, 5.958], [2.286, 0.317, 5.952], [1.471, 7.931, 7.221], [6.609, 5.971, 8.308], [3.157, 4.156, 7.688], [2.5, 5.812, 11.341], [8.601, 6.036, 10.463], [1.093, 8.195, 8.788], [3.764, 5.076, 11.939], [5.326, 6.929, 7.933], [5.747, 4.28, 6.15], [2.653, 7.418, 11.524], [3.699, 2.698, 7.148], [10.427, 8.619, 9.824], [2.627, 3.671, 14.246], [3.79, 0.089, 5.316], [1.915, 2.267, 14.017], [8.681, 3.822, 5.983], [6.807, 9.943, 8.302], [9.571, 9.935, 9.436], [4.697, 0.493, 12.993], [4.597, 8.189, 5.763], [6.177, 4.528, 7.701], [0.676, 4.201, 8.327], [3.89, 2.056, 9.893], [8.748, 3.639, 7.603], [8.982, 10.395, 5.095], [1.111, 5.315, 12.018], [7.071, 6.11, 9.875], [1.889, 9.407, 6.664], [8.011, 6.479, 7.587], [9.734, 2.163, 9.511], [7.601, 0.861, 8.554], [2.16, 4.208, 8.946], [4.516, 2.015, 8.367], [4.896, 2.804, 10.851], [9.978, 0.842, 7.311], [9.97, 1.032, 5.696], [5.452, 10.163, 7.412], [8.366, 7.775, 5.272], [2.463, 2.861, 9.798], [2.732, 6.909, 6.969], [0.57, 9.021, 11.222], [0.962, 0.732, 5.088], [0.832, 7.686, 13.438], [3.589, 0.58, 10.585], [1.65, 8.439, 12.268], [9.45, 2.54, 5.336], [2.49, 1.681, 6.826], [8.902, 5.928, 12.179], [7.912, 9.303, 5.613], [6.64, 10.175, 11.326], [6.518, 9.47, 9.864], [9.066, 6.73, 6.327], [7.865, 4.854, 13.022], [4.341, 6.862, 6.623], [4.889, 5.607, 5.718], [3.286, 0.494, 12.206], [9.337, 5.275, 5.645], [9.755, 3.65, 8.855], [2.303, 1.753, 12.528], [0.046, 7.358, 6.657], [2.409, 5.566, 9.74], [9.288, 4.701, 9.961], [7.828, 9.237, 7.247], [9.685, 9.206, 21.242], [8.908, 2.435, 16.944], [5.746, 2.577, 16.28], [0.298, 0.456, 20.962], [7.017, 7.455, 22.333], [5.866, 2.206, 22.772], [4.426, 2.204, 21.252], [3.057, 9.197, 22.714], [9.682, 9.576, 19.06], [0.613, 5.706, 22.778], [1.719, 2.177, 18.687], [5.866, 5.709, 22.772], [7.014, 1.188, 11.484], [9.686, 2.448, 19.21], [7.018, 3.956, 22.338], [3.056, 5.7, 22.726], [4.461, 9.075, 19.22], [0.299, 3.954, 20.965], [9.683, 2.206, 21.245], [0.144, 9.146, 17.408], [3.02, 0.454, 20.767], [5.546, 3.954, 20.956], [3.057, 2.196, 22.731], [10.294, 7.244, 16.812], [9.684, 5.706, 21.241], [4.36, 1.66, 18.977], [0.614, 2.203, 22.782], [2.637, 1.131, 14.955], [5.269, 5.247, 16.899], [4.433, 5.827, 19.08], [7.23, 5.861, 14.157], [5.575, 1.112, 17.487], [9.698, 3.489, 15.491], [7.494, 7.863, 17.022], [8.573, 6.692, 15.603], [5.547, 7.452, 20.947], [4.429, 5.702, 21.252], [3.023, 7.442, 20.766], [8.305, 2.21, 22.71], [6.355, 8.163, 18.643], [4.634, 8.38, 14.497], [7.035, 2.153, 18.643], [1.766, 7.451, 22.351], [1.764, 3.951, 22.358], [8.274, 3.956, 20.753], [8.011, 4.793, 16.508], [4.298, 6.91, 15.625], [8.273, 0.46, 20.753], [7.014, 0.456, 22.335], [0.598, 4.329, 16.847], [2.684, 0.521, 18.732], [8.305, 9.206, 22.703], [0.921, 3.953, 18.893], [1.826, 8.99, 18.618], [8.598, 0.856, 18.438], [3.021, 3.944, 20.774], [0.615, 9.204, 22.779], [4.43, 9.202, 21.244], [1.381, 0.147, 16.752], [1.766, 0.452, 22.353], [8.487, 8.392, 14.737], [0.302, 7.456, 20.957], [8.125, 3.97, 18.473], [5.866, 9.206, 22.765], [8.306, 5.71, 22.705], [2.501, 6.96, 16.504], [8.276, 7.454, 20.75], [1.742, 5.836, 18.632], [9.674, 5.141, 19.045], [5.544, 0.456, 20.95], [6.232, 4.148, 15.293], [3.129, 7.454, 18.602], [6.202, 2.718, 11.936], [2.548, 0.511, 16.119], [6.732, 5.536, 18.783], [9.077, 10.265, 16.71], [8.19, 3.609, 14.076], [4.669, 5.318, 14.557], [9.391, 7.381, 10.074], [6.845, 10.068, 18.26], [2.519, 9.686, 12.746], [7.2, 4.155, 11.77], [5.53, 9.776, 13.966], [1.065, 6.027, 16.956], [6.332, 10.314, 15.496], [5.506, 3.219, 13.525], [4.017, 4.202, 13.36], [4.885, 7.727, 17.372], [7.737, 9.394, 15.945], [5.482, 5.467, 18.231], [0.095, 6.158, 13.091], [10.027, 5.526, 14.641]]}, "run_times": ["melt and quench of 2 cells with the learned potential PET-MAD, 64 runs (164 atoms): 2,180 to 7,327 s each on 4 vCPUs (AMD EPYC, Intel Xeon).", "r²SCAN relaxation, 128 runs (164 atoms): 112 to 1,046 s each on 16 vCPUs (AMD EPYC, Intel Xeon).", "HSE06 single point, 4 runs (164 atoms): 366 to 703 s each on 16 vCPUs (AMD EPYC)."]}